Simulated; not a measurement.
{"material": "LiPdAl2", "space_group": "Fm-3m (225)", "method": "Plane-wave PAW DFT in our DFT code, on a perfect, fully ordered crystal, which may really be disordered, or stable only at another pressure or temperature. The main method, r²SCAN, relaxed it at 0 K within its space group, and searched its primitive cell for a lower electronic or magnetic state. Its Fermi surface is in r²SCAN, PBEsol, LAK (the meta-GGA of Lebeda, Aschebrock and Kümmel), HSE06 and r²SCAN with spin–orbit coupling, all from that structure and any moments, with no further search. Spin–orbit coupling is left out unless it's named. The interpolated bands were cut into sheets at a row of energies, for a thermal mean at 295 K, and Chambers's formula was summed over the electrons' semiclassical orbits on them, without magnetic breakdown. Except in any section on phonons, the scattering isn't calculated. Every state is assumed to have either the same mean free path λ or the same relaxation time, whose size then cancels from the weak-field Hall coefficient. In HSE06 the sheets are the program's coarser ones, since the run with the usual ones failed. The Hall tensors for assumed scattering in HSE06, at 295 K, and any bands' parts of them, come instead from further runs, in which our own code summed the weak-field limit of Chambers's formula over the sheets' triangles, with no orbits. Those sheets were cut at the usual accuracy, though in HSE06 without the program's optional refinement.", "definitions": "The Hall tensor R is that of E = (R B) × J, and is negative for electrons. Its mean is a third of its trace. The Hall density is 1/|eR|, from that mean, and counts the carriers only for a single round pocket. ρλ is the resistivity times an equal path, and its mean is that of the mean conductivity. The Hall mobility is the size of the mean R over the mean resistivity, so in an anisotropic metal it mixes directions. It's left out where the anisotropy is extreme, or puts it above the mobility for every choice of axes. The ballistic conductance is per area of the named plane. x lies along a, y in the plane of a and b, and z at right angles to both.", "tests": "Our tests, as shares of a Hall tensor's largest component (or of 0.5e-10 m³/C, if that is more), for assumed scattering: in the main method, finer meshes and sheets moved about 4,000 metals' tensors at 0 K by a median 0.3%, about one in 100 by over 10%, and the worst by 56%. Our own sum over the triangles stands in for the orbits where the usual sheets failed, where ρλ differs over tenfold between directions, or where the tensors at 0 and 295 K lie very far apart. In PBEsol, VASP with BoltzTraP2 repeated 131 cells of up to 8 atoms within a median 2.5% for equal paths and 5% for equal times, though a tenth were over about 20% off, and the worst 73%. The finer settings moved the mean transverse magnetoresistance at 100 T nm by a median 0.3% of itself and up to 20%, where it's over 0.001%. HSE06's k-mesh is twice as coarse as the others', and neither it nor the phonons' meshes were tested.", "lab_check": "Our Hall coefficients missed their lab check, which was fixed beforehand for equal paths. In 15 nonmagnetic compounds at room temperature, two of them silicides and none an aluminide, the main method's differed from the measured ones by a median 59%, with one sign wrong, and 5 of 14 elements' signs were wrong too. For equal times the compounds' differed by 57%, with no sign wrong. With the phonons' own scattering they differed by 39%, with no sign wrong, in the 14 that gave a value. Most of the measurements are of films or were read off figures, and three doubtful ones were left out. Other studies of three of our worst misses, which we looked for only afterwards, differ from those used by up to tenfold and lie nearer to ours, so these figures may overstate our errors up to twofold.", "series": ["Crystals in Fm-3m with 2 Al, 1 Li and 1 X in the primitive cell: Hall coefficients", "Crystals in Fm-3m with 1 Li, 1 Pd and 2 X in the primitive cell: Hall coefficients"], "with_the_phonons'_scattering": {"method": "The linearised Boltzmann equation was solved at 295 K, at each functional's own 0 K lattice and without spin–orbit coupling, with harmonic phonons and their couplings from density-functional perturbation theory. It leaves out thermal expansion, anharmonicity, defects and all other scattering. The mean free path is ρλ over the resistivity, averaged over three axes.", "by_method": {"r²SCAN": {"Hall_coefficient_1e-10_m3_C": 1.82, "resistivity_uohm_cm": 5.73, "mean_free_path_nm": 18.8, "Hall_mobility_cm2_V_s": 32.0, "cell_lengths_A": [6.064, 6.064, 6.064]}, "PBEsol": {"Hall_coefficient_1e-10_m3_C": 1.77, "resistivity_uohm_cm": 5.74, "mean_free_path_nm": 18.6, "Hall_mobility_cm2_V_s": 31.0, "cell_lengths_A": [6.047, 6.047, 6.047]}, "RPBE": {"Hall_coefficient_1e-10_m3_C": 1.62, "resistivity_uohm_cm": 6.49, "mean_free_path_nm": 17.0, "Hall_mobility_cm2_V_s": 25.0, "cell_lengths_A": [6.154, 6.154, 6.154]}}, "the_resistivity's_lab_check": "This method missed its lab check. At room temperature the main method differed from the measured phonon-limited resistivities of 10 compounds by a factor of 1.6 on average (7 too low). Studies of one compound can differ by 70%. It differed from 16 less certain values, most of which include defects' resistance, by a factor of 1.9 on average (15 too low)."}, "Hall_coefficient_at_295_K_for_assumed_scattering_1e-10_m3_C": {"r²SCAN": {"equal_mean_free_paths": 2.31, "equal_relaxation_times": 1.7}, "PBEsol": {"equal_mean_free_paths": 2.27, "equal_relaxation_times": 1.63}, "LAK": {"equal_mean_free_paths": 2.34, "equal_relaxation_times": 1.73}, "HSE06": {"equal_mean_free_paths": 2.3, "equal_relaxation_times": 1.63}, "r²SCAN with spin–orbit coupling": {"equal_mean_free_paths": 2.33, "equal_relaxation_times": 1.68}}, "its_mean_for_equal_paths": {"sign": "All 5 methods with a value have it positive, though they share that assumption.", "range_across_methods_1e-10_m3_C": 0.07, "as_percent_of_their_mean_size": 3.0}, "from_that_mean": {"r²SCAN": {"sign": "as of holes", "Hall_density_1e22_per_cm3": 2.7, "Hall_density_per_atom": 0.376, "Hall_mobility_for_each_nm_of_path_cm2_V_s": 2.14}, "PBEsol": {"sign": "as of holes", "Hall_density_1e22_per_cm3": 2.75, "Hall_density_per_atom": 0.383, "Hall_mobility_for_each_nm_of_path_cm2_V_s": 2.11}, "LAK": {"sign": "as of holes", "Hall_density_1e22_per_cm3": 2.67, "Hall_density_per_atom": 0.372, "Hall_mobility_for_each_nm_of_path_cm2_V_s": 2.16}, "HSE06": {"sign": "as of holes", "Hall_density_1e22_per_cm3": 2.71, "Hall_density_per_atom": 0.378, "Hall_mobility_for_each_nm_of_path_cm2_V_s": 2.14}, "r²SCAN with spin–orbit coupling": {"sign": "as of holes", "Hall_density_1e22_per_cm3": 2.68, "Hall_density_per_atom": 0.373, "Hall_mobility_for_each_nm_of_path_cm2_V_s": 2.14}}, "by_band_in_r²SCAN_for_equal_paths": {"about": "The bands near the Fermi level, upwards in energy, but for those with next to no part. Two that a screw axis sticks together on a face of the zone count as one.", "bands": [{"percent_of_the_conductivity": 10.0, "part_of_the_mean_Hall_coefficient_1e-10_m3_C": 0.502}, {"percent_of_the_conductivity": 37.1, "part_of_the_mean_Hall_coefficient_1e-10_m3_C": 1.32}, {"percent_of_the_conductivity": 52.9, "part_of_the_mean_Hall_coefficient_1e-10_m3_C": 0.484}]}, "magnetoresistance": {"about": "The rise of the resistivity in a field, in % and to no finer than 0.001, for equal paths. It depends only on the field times the path. A mean is over fields and currents along x, y and z. These values have no lab check.", "transverse_mean": {"r²SCAN": {"100 T nm": 0.71, "1000 T nm": 19.0}, "PBEsol": {"100 T nm": 0.85, "1000 T nm": 19.0}, "LAK": {"100 T nm": 0.73, "1000 T nm": 18.0}, "HSE06": {"100 T nm": 0.82, "1000 T nm": 19.0}, "r²SCAN with spin–orbit coupling": {"100 T nm": 0.52, "1000 T nm": 18.0}}, "longitudinal_mean": {"r²SCAN": {"100 T nm": 0.36, "1000 T nm": 15.0}, "PBEsol": {"100 T nm": 0.37, "1000 T nm": 15.0}, "LAK": {"100 T nm": 0.35, "1000 T nm": 15.0}, "HSE06": {"100 T nm": 0.34, "1000 T nm": 14.0}, "r²SCAN with spin–orbit coupling": {"100 T nm": 0.33, "1000 T nm": 15.0}}}, "Fermi_surface": {"r²SCAN": {"rho_lambda_1e-16_ohm_m2": 10.8, "mean_speed_1e5_m_s": 11.6, "ballistic_conductance_1e15_S_m2": {"(001)": 0.669, "(110)": 0.681, "(111)": 0.725}}, "PBEsol": {"rho_lambda_1e-16_ohm_m2": 10.7, "mean_speed_1e5_m_s": 11.1, "ballistic_conductance_1e15_S_m2": {"(001)": 0.675, "(110)": 0.685, "(111)": 0.727}}, "LAK": {"rho_lambda_1e-16_ohm_m2": 10.8, "mean_speed_1e5_m_s": 11.7, "ballistic_conductance_1e15_S_m2": {"(001)": 0.664, "(110)": 0.678, "(111)": 0.723}}, "HSE06": {"rho_lambda_1e-16_ohm_m2": 10.8, "mean_speed_1e5_m_s": 12.9, "ballistic_conductance_1e15_S_m2": {"(001)": 0.669, "(110)": 0.681, "(111)": 0.726}}, "r²SCAN with spin–orbit coupling": {"rho_lambda_1e-16_ohm_m2": 10.9, "mean_speed_1e5_m_s": 11.5, "ballistic_conductance_1e15_S_m2": {"(001)": 0.66, "(110)": 0.675, "(111)": 0.718}}}, "at_0_K": {"Hall_coefficient_1e-10_m3_C": {"r²SCAN": {"equal_mean_free_paths": 2.31, "equal_relaxation_times": 1.69}}, "largest_change_of_a_component_with_finer_meshes_and_sheets_in_r²SCAN": {"equal_mean_free_paths": {"1e-10_m3_C": 0.002, "percent_of_the_largest_component": 0.1}, "equal_relaxation_times": {"1e-10_m3_C": 0.002, "percent_of_the_largest_component": 0.1}}}, "copper_calculated_likewise": {"Hall_coefficient_at_295_K_1e-10_m3_C": {"with_the_phonons'_scattering": {"r²SCAN": -0.399, "PBEsol": -0.389, "RPBE": -0.477}, "equal_mean_free_paths": {"r²SCAN": -0.357, "PBEsol": -0.358, "LAK": -0.35, "HSE06": -0.375}, "equal_relaxation_times": {"r²SCAN": -0.452, "PBEsol": -0.453, "LAK": -0.444, "HSE06": -0.472}}, "transverse_magnetoresistance_at_100_T_nm_percent": {"r²SCAN": 0.027, "PBEsol": 0.027, "LAK": 0.027, "HSE06": 0.028}}, "structure_in_r²SCAN": {"conventional_cell": {"lengths_A": [6.0637, 6.0637, 6.0637], "angles_deg": [90.0, 90.0, 90.0]}, "primitive_vectors_A": [[0.0, 3.0318, 3.0318], [3.0318, 0.0, 3.0318], [3.0318, 3.0318, 0.0]], "fractional_sites": [["Li", 0.0, 0.0, 0.0], ["Pd", 0.5, 0.5, 0.5], ["Al", 0.25, 0.25, 0.25], ["Al", 0.75, 0.75, 0.75]]}, "run_times": ["r²SCAN relaxation of the crystal, with a search for lower electronic states, in our DFT code (4 atoms): 21 s on 32 vCPUs (AMD EPYC).", "r²SCAN Fermi sheets at 295 K, with their orbits in a magnetic field, in our DFT code (4 atoms): 122 s on 16 vCPUs (Intel Xeon).", "r²SCAN Fermi sheets at 0 K, with their orbits in a magnetic field, in our DFT code, 2 runs (4 atoms): 16 to 23 s each on 16 vCPUs (Intel Xeon).", "PBEsol Fermi sheets at 295 K, with their orbits in a magnetic field, in our DFT code (4 atoms): 115 s on 16 vCPUs (Intel Xeon).", "LAK Fermi sheets at 295 K, with their orbits in a magnetic field, in our DFT code (4 atoms): 49 s on 16 vCPUs (AMD EPYC).", "HSE06 Fermi sheets at 295 K, with their orbits in a magnetic field, in our DFT code, in which at least one calculation stopped for want of memory: 55 s on 16 vCPUs (AMD EPYC).", "HSE06 Fermi sheets at 295 K, with their orbits in a magnetic field, in our DFT code (4 atoms): 54 s on 16 vCPUs (Intel Xeon).", "r²SCAN with spin–orbit coupling Fermi sheets at 295 K, with their orbits in a magnetic field, in our DFT code (4 atoms): 95 s on 16 vCPUs (Intel Xeon).", "r²SCAN phonons and their Hall coefficient, in our DFT code (4 atoms): 475 s on 32 vCPUs (Intel Xeon).", "PBEsol relaxation of the crystal, with a search for lower electronic states, in our DFT code (4 atoms): 12 s on 32 vCPUs (AMD EPYC).", "PBEsol phonons and their Hall coefficient, in our DFT code (4 atoms): 143 s on 32 vCPUs (AMD EPYC).", "RPBE relaxation of the crystal, with a search for lower electronic states, in our DFT code (4 atoms): 28 s on 32 vCPUs (Intel Xeon).", "RPBE phonons and their Hall coefficient, in our DFT code (4 atoms): 158 s on 32 vCPUs (AMD EPYC).", "HSE06 Fermi sheets at 295 K, for the sum over their triangles, in our DFT code (4 atoms): 14 s on 16 vCPUs (AMD EPYC)."]}